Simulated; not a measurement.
{"formula": "BaSn2O2(OH)2", "space_group": "P2_1/m", "property": "point defect", "of": {"defect": "N on O's site", "site": ["O", "2e", 0.7942, 0.25, 0.7081]}, "method": {"name": "r²SCAN+rVV10 supercell at one k-point, searched from several starting structures in PBEsol, relaxed in VASP, given its energies by single points in our DFT code, corrected for its size, and set against HSE06's band edges", "program": "VASP 6.6.1 for the supercells' structures, with our DFT code for their energies, our DFT code for the band edges and the permittivity, and pydefect 0.10.1 for the correction", "known_error": "Twenty-four acceptors' levels were 0.26 eV from measured ones on average, and mostly too deep, and localised holes were up to 0.8 eV too deep; formation energies were 0.5 eV off for Schottky and Frenkel pairs, nearly all in halides, and a like calculation of neutral oxygen vacancies was 0.8 eV off. All those tests but the oxygen vacancies' had VASP's energies for the supercells, and not our DFT code's. The cells weren't relaxed again in our DFT code, which would usually change the energies only slightly."}, "notes": ["Charges from +1 to −3 were calculated, in a supercell of 72 atoms whose images lie 10.3 Å apart. There, at one mean-value k-point, away from Γ, VASP relaxed 19 defect structures with PBEsol, and then, with r²SCAN+rVV10, the best at each charge that the defect held. A relaxation stops, often at its first step in the second functional, once it is predicted to gain under 4 meV more in the first or 8 meV in the second, and that gain is counted. One that runs out of steps may have up to 50 meV left. The size correction (after Kumagai and Oba) uses a static permittivity of 7.1 to 15.0 by axis. Of three sites it is on the one that is lowest at a charge of −1, by 0.77 and 0.95 eV in PBEsol. Its other charges were started only there, and on another site its levels may differ. Of the four sites that O has, only three were calculated.", "The remaining notes are on the crystal's structure and ground state.", "The gap in r²SCAN+rVV10 is typically 20 to 30% too narrow, by our tests."], "caution": "Some of these results are doubtful; see the notes after them.", "values": {"host_band_gap_eV": 2.65, "stable_charges": null, "transition_levels": [{"charges": "0/-1", "above_valence_band_eV": null, "below_conduction_band_eV": null}], "formation_energy_with_fermi_level_at_valence_band_top_eV": {"+1": null, "0": 2.02, "-1": 2.87}, "formation_energy_with_fermi_level_in_mid_gap_eV": 1.54, "growth_for_these_energies": {"chemical_potentials_from_elements_at_0_K_eV": {"N": -1.03, "O": -2.93}, "in_equilibrium_with": ["the phases into which the crystal would decompose, in its place", "N₂ gas at 1000 K and 1 bar", "elemental Sn", "solid BaSnO₃", "solid BaSn(OH)₆ from the Materials Project", "solid SnO₂ from the Materials Project"]}, "unpaired_electrons": {"0": 1, "-1": 0}}, "structure": {"cell": {"a": 7.181, "b": 5.731, "c": 7.514, "beta": 108.46}, "sites": [["Ba", "2e", 0.191, 0.25, 0.4351], ["Sn", "2e", 0.0873, 0.25, 0.8927], ["Sn", "2e", 0.6475, 0.25, 0.1425], ["O", "2e", 0.5289, 0.25, 0.3593], ["O", "2e", 0.7942, 0.25, 0.7081], ["O", "4f", 0.1466, 0.5013, 0.7247], ["H", "2e", 0.6348, 0.25, 0.4805], ["H", "2e", 0.7042, 0.25, 0.7808]], "relaxed_in": "r²SCAN+rVV10", "starting_structure": "a measured one from the Crystallography Open Database"}, "ground_state": {"method": "r²SCAN+rVV10", "program": "our DFT code", "energy_above_hull_meV_per_atom": 30, "magnetic_order": "none"}, "notes_on_the_results": {"notes": ["Aligned by the mean electrostatic potential, HSE06's valence-band top lies 0.28 eV below r²SCAN+rVV10's, and its conduction-band bottom 0.19 eV above r²SCAN+rVV10's, whose gap is 2.19 eV with the supercell's settings. These values leave out spin–orbit coupling, which hardly changes the ground state's gap. Unless it is said below, a deep level stays put while those edges move, so its depth changes by that edge's shift.", "The formation energies and levels are from single points in our DFT code with r²SCAN+rVV10, at the same k-point, on the structures that VASP relaxed: the perfect cell's and the defect's at charges of +1, 0 and −1, and also as the trapped hole distorts it. The elements' energies are our DFT code's too, as the chemical potentials are. The structures, the spins, the orbitals that decide which states count and the relaxation that follows a capture are VASP's. So are r²SCAN's own gap and band edges above.", "At the level (0/−1) the hole is localised on and around one Sn (one with 3 O neighbours). Its energy is taken from the orbital that it empties, in the distorted cell with that orbital filled, since r²SCAN would spread it out, and moves with the valence-band top from r²SCAN to HSE06. In our tests holes that spread this far over their neighbours came out 0.2 to 0.3 eV too deep in a cell of the usual size. It isn't known whether the defect can turn positive, since no starting structure put a second hole into the first one's distortion.", "At a charge of −1, it has 2 H at 1.03 Å, where O had 1 H at 0.97 Å, and lies 0.4 Å off the site, and one H atom has moved 0.7 Å towards the defect's site. At a charge of 0 the defect has the localised hole. 34% of its orbital is on one Sn, with 35% in all on three O and 8% on another Sn nearby. The first Sn's 3 bonds to O, of 1.99 to 2.12 Å, shorten by between 0.05 and 0.08 Å.", "At a charge of +1 it or the atoms near it can rearrange, but the best such structure that was found didn't come out stable: it has 2 H at 1.03 Å, where O had 1 H at 0.97 Å, and lies 0.9 Å off the site, and 2 H atoms have moved 1.4 Å off their sites.", "By these energies the crystal can't form from H₂ and O₂ at 1000 K and 1 bar (−0.71 eV for H and −1.10 eV for O), so, of the growths that its competing phases allow, the one that needs the least of those gases is taken, whether or not it is the best. These energies put the crystal 30 meV per atom above its competing phases of other formulas, which is within the functional's error, so it is taken as level with them, which narrows the chemical potentials' range or fixes them.", "The following capture's numbers are only for information, and aren't settled, since the carrier is loosely trapped, and in GaN such a one's emission came out 0.8 eV too low. At a charge of 0 the defect can capture an electron from the conduction-band bottom, which frees 1.80 eV. The atoms then move, by 3.1 amu^½ Å in mass-weighted distance, and give 0.52 eV to phonons, so the emission peaks at 1.29 eV. Of that relaxation, 0.21 eV is the correction for the cell's size, mostly for the ions' polarisation beyond it. The motion and its forces are only those within the cell. By the forces that set off that motion, the phonons' mean energy is 65 meV, and so the Huang–Rhys factor is 8.0. That makes the band 0.43 eV wide at half its height in the cold, and 0.47 eV at 300 K. The two states' parabolas cross 0.80 eV up, which is the classical barrier to capture without light. Any error in HSE06's gap passes into these energies.", "At a charge of +1 at least one starting structure didn't settle, or rearranged the whole cell, and is left out.", "Whether the perfect crystal traps a hole as deeply isn't known.", "Only the nearest neighbours are listed, so longer bonds may be left out. HSE06 often makes so wide a gap too narrow, by a few tenths of an eV or, in the widest, by over 2 eV, so levels may lie further from one edge or both than is given, and one just inside the true gap may be missed. The edges' error also passes into the formation energies of charged states, and of those with a shallow or localised carrier.", "With two or more holes, this defect may have a lower structure than the search found, since the atoms around it can then bond or move in more ways than were tried. So the values that this is likeliest to change aren't given, and the others are for the structures that were found.", "The remaining notes are on the crystal's structure and ground state.", "The crystal's relaxation began in space group P2_1 with 18 atoms in the primitive cell, and ended within 0.03 Å of the higher symmetry of space group P2_1/m."]}, "run_times": {"this_property": ["Our DFT code, r²SCAN single point (18 atoms, 36 k-points): 29 s on 4 vCPUs (AMD EPYC).", "Our DFT code, r²SCAN single point (18 atoms, 150 k-points): 12 s on 16 vCPUs (AMD EPYC).", "Our DFT code, r²SCAN single point with band energies, 2 runs (18 atoms, 36 k-points): 11 s (bands at 47 k-points) and 18 s (bands at 93 k-points) on 16 vCPUs (AMD EPYC).", "Our DFT code, r²SCAN single point with band energies (18 atoms, 36 k-points, bands at 27 k-points): 45 s on 4 vCPUs (AMD EPYC).", "Our DFT code, HSE06 single point with band energies (18 atoms, 36 k-points, bands at 2 k-points): 88 s on 16 vCPUs (AMD EPYC).", "Our DFT code, r²SCAN single point with band energies (18 atoms, 64 k-points, bands at 4 k-points): 38 s on 4 vCPUs (Intel Xeon).", "Our DFT code, r²SCAN DFPT Γ-point phonons, permittivity and Born charges with their ground state (18 atoms, 60 k-points, further k-points of its own for the field's response): 46 s on 16 vCPUs (AMD EPYC).", "pydefect, finite-size charge corrections, 30 runs: 1 to 5 s each on 4 vCPUs (AMD EPYC), summing to 82 s.", "Our DFT code, r²SCAN+rVV10 single point, 5 runs (72 atoms, 1 k-point): from 49 s (charged cell) to 93 s (spin-polarised) on 4 vCPUs (Intel Xeon), summing to 5.5 min.", "Our DFT code, r²SCAN+rVV10 single point with band energies, 2 runs (18 atoms, 64 k-points): 72 s (bands at 4 k-points) and 2.1 min (bands at 14 k-points) on 4 vCPUs (Intel Xeon).", "Its runs, timed or not, include those on the perfect crystal, and any on an element, but not those behind its hull of competing phases."]}}